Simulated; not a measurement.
{"formula": "Cr3Si", "space_group": "Pm-3n", "property": "relaxed structure and ground state", "method": {"name": "rVV10", "program": "VASP 6.6.1", "in_general": "The crystal is relaxed with density functional theory in VASP, a plane-wave PAW code, using rVV10, a nonlocal van der Waals functional, with spin. DFT starts from a learned potential's guess (PET-MAD or PET-OMat) where that lies near the starting structure, and from the starting structure too where the guess goes far. A few collinear magnetic orders are tried wherever a moment survives, and the relaxation keeps the starting symmetry unless such an order lowers it. All this is at 0 K, for perfectly ordered crystals, without zero-point energy, spin–orbit coupling or a Hubbard U. VASP gives the energies, forces and stresses, and our own optimiser moves the atoms and the cell, with the stress corrected for the finite cutoff."}, "structure": {"cell": {"a": 4.528}, "sites": [["Cr", "6c", 0.25, 0, 0.5], ["Si", "2a", 0, 0, 0]], "relaxed_in": "rVV10", "starting_structure": "a measured one from the Crystallography Open Database", "before_relaxation": {"space_group": "Pm-3n", "cell": {"a": 4.555}, "sites": [["Cr", "6c", 0.25, 0, 0.5], ["Si", "2a", 0, 0, 0]]}}, "values": {"volume_Å3_per_atom": 11.61, "density_g_per_cm3": 6.58, "formation_energy_eV_per_atom": -0.283, "band_gap_eV": 0.0, "magnetic_order": "none"}, "measured": ["Measured at an unlisted temperature: a = 4.555 Å (Arkiv foer Kemi, Mineralogi och Geologi, A 11, 1, 1933; COD 1010032). Cells that old were often given in kX units, and so may be 0.2% too short. The relaxed volume is 1.8% smaller."], "notes_on_the_results": {"notes": ["Relaxed Cr₃Si: space group Pm-3n, 8 atoms in the primitive cell, 11.61 Å³ per atom, 6.58 g/cm³", "Neighbours: Cr has 10 Cr (2 at 2.26 and 8 at 2.77 Å) and 4 Si at 2.53 Å. Si has 12 Cr at 2.53 Å [icosahedron]. The shortest Si–Si distance is 3.92 Å.", "Formation energy: −0.283 eV per atom, from antiferromagnetic bcc Cr (space group Im-3m) and Si (space group Fd-3m).", "Magnetism: no moments. No lower state came from starting with parallel or opposed spins.", "Band gap (rVV10): none, so it is a metal. The density of states at the Fermi level, averaged over about 0.1 eV, is 0.71 per eV per atom."]}, "run_times": {"this_calculation": ["VASP, rVV10 single point, 10 runs (8 atoms): from 45 s (54 k-points, spin-polarised, light settings) to 4.9 min (256 k-points, light settings) on 16 vCPUs, summing to 16 min.", "VASP, rVV10 single point, 7 runs (16 atoms, 128 k-points, spin-polarised, light settings): 2.0 to 8.4 min each on 32 vCPUs, summing to 26 min.", "The learned potential PET-OMat, finite-difference Hessian to precondition DFT's relaxation (8 atoms): 7 s on 4 vCPUs (AMD EPYC).", "VASP, rVV10 relaxation (8 atoms, 256 k-points, 2 steps): 59 s on 16 vCPUs (Intel Xeon).", "VASP, rVV10 single point with band energies (8 atoms, 500 k-points, bands at 55 k-points): 72 s on 16 vCPUs (Intel Xeon).", "Together these used 19 vCPU-hours."]}}